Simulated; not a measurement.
{"formula": "TaFe4Au", "space_group": "F-43m", "property": "relaxed structure and formation energy", "method": {"name": "r²SCAN", "program": "our DFT code", "known_error": "On magnetic metals in our tests, it missed measured formation enthalpies by 0.08 eV per atom and volumes by 2% on average. Its competing phases and elements may have used any of our builds. Put on one zero, their energies agreed within 0.13 meV per atom in nine of ten, but about one magnetic run in fifty ended in another state."}, "notes": ["A learned potential took the relaxation's first steps, and DFT finished it. No distortion of lower symmetry was looked for, except any that an order of spins or orbitals brings, so the crystal may be unstable against one.", "The values with spin–orbit coupling rest on a further run, with no atom moved and the spins started along c. All the others leave it out. In our tests on six compounds, our DFT code and VASP differed by 0.01 eV per atom on average in the coupling's effect on the formation energy.", "The hull is built from a list of measured and predicted phases of these elements, in the same method. Most of those were relaxed by a learned potential and then loosely by DFT, which in a few left the potential's cell as it was.", "In our tests the cohesive energies of 22 transition metals missed by 0.4 eV per atom on average, and a compound carries its elements' errors in proportion.", "The states at the Fermi level are averaged over about 0.1 eV.", "The formation energy is relative to bcc Ta, ferromagnetic bcc Fe and fcc Au.", "Our list of phases has no other structure of this formula, so none was compared.", "r²SCAN puts the magnetic metals Cr, Fe and Co too low in energy beside many of their compounds, so one that has been made can seem unstable, most of all where that element is among its competing phases. In our tests, the formation energies of CoSb, Co₂P, Zr₂Co, HfCo₂, FeGe, FeSi and Cr₃Si lay about 0.1 to 0.2 eV per atom above measured ones, but those of Pt's alloys with Cr or Fe (CrPt₃, FePt, FePt₃ and Fe₃Pt) lay about as far below.", "The magnetic orders were compared without spin–orbit coupling, which is strong on Ta, and can change which is lowest.", "r²SCAN can give a metal moments that are too large, or that the real one lacks, and can choose the wrong order."], "structure": {"cell": {"a": 6.857}, "sites": [["Ta", "4a", 0, 0, 0], ["Fe", "16e", 0.6262, 0.6262, 0.6262], ["Au", "4c", 0.25, 0.25, 0.25]], "relaxed_in": "r²SCAN", "before_relaxation": {"source": "a calculated one from the Alexandria database", "space_group": "F-43m", "cell": {"a": 6.795}, "sites": [["Ta", "4a", 0, 0, 0], ["Fe", "16e", 0.6245, 0.6245, 0.6245], ["Au", "4c", 0.25, 0.25, 0.25]]}}, "values": {"formation_energy_eV_per_atom": -0.019, "energy_above_hull_meV_per_atom": 29, "cohesive_energy_eV_per_atom": 5.03, "band_gap_eV": 0.0, "states_at_fermi_level_per_eV_per_atom": 1.15, "unenhanced_sommerfeld_coefficient_mJ_per_K2_per_mol_of_atoms": 2.72, "density_g_per_cm3": 12.39, "volume_Å3_per_atom": 13.43, "magnetic_order": "ferrimagnetic", "kind_of_order_is_decided_in_this_method": true, "net_moment_μB_per_formula_unit": 9.02, "formation_energy_with_spin_orbit_eV_per_atom": -0.033, "band_gap_with_spin_orbit_eV": 0.0, "states_at_fermi_level_with_spin_orbit_per_eV_per_atom": 1.02, "dimensions_of_bonding": 3, "is_polar": false, "nearest_neighbours_Å": {"Fe–Fe": 2.4, "Ta–Fe": 2.84, "Fe–Au": 2.85}, "neighbours": {"Ta": "12 Fe at 2.84 Å and 4 Au at 2.97 Å", "Fe": "6 Fe (3 at 2.40 and 3 at 2.45 Å), 3 Ta at 2.84 Å and 3 Au at 2.85 Å [icosahedron]", "Au": "12 Fe at 2.85 Å and 4 Ta at 2.97 Å"}, "lowest_mixture_of_other_formulas": [{"formula": "Fe", "share_of_atoms": 0.667}, {"formula": "Ta3Au2", "space_group": "I4/mmm", "share_of_atoms": 0.25, "formation_energy_eV_per_atom": -0.172, "structure_is_by_analogy": true}, {"formula": "TaAu4", "space_group": "I4/mmm", "share_of_atoms": 0.083, "formation_energy_eV_per_atom": -0.062, "structure_is_from": "Alexandria"}], "energy_above_that_mixture_meV_per_atom": 29}, "run_times": {"relaxation_and_ground_state": ["The learned potential PET-OMat, first guess at the structure, which DFT may not use (6 atoms): 9 s on 4 vCPUs (AMD EPYC).", "Our DFT code, r²SCAN single point, 2 runs (6 atoms, spin-polarised): 11 s (5×5×5 k-mesh) and 17 s (432 k-points, light settings) on 4 vCPUs (AMD EPYC).", "Our DFT code, r²SCAN relaxation (6 atoms, 8×8×8 k-mesh, spin-polarised, 6 steps): 19 s on 4 vCPUs (AMD EPYC).", "Our DFT code, r²SCAN relaxation, 3 runs (spin-polarised): from 18 s (12 atoms, 256 k-points, 7 steps) to 23 s (6 atoms, 8×8×8 k-mesh, 8 steps) on 16 vCPUs (AMD EPYC), summing to 59 s.", "Our DFT code, r²SCAN single point, 10 runs: from 5 s (6 atoms, 432 k-points, light settings) to 36 s (12 atoms, 216 k-points, spin-polarised, light settings) on 4 vCPUs (AMD EPYC), summing to 3.3 min.", "Our DFT code, r²SCAN single point (12 atoms, 500 k-points, spin-polarised): 13 s on 16 vCPUs (AMD EPYC).", "Our DFT code, r²SCAN single point with band energies (6 atoms, 10×10×10 k-mesh, bands at 108 k-points, spin-polarised): 27 s on 4 vCPUs (AMD EPYC).", "Our DFT code, r²SCAN single point with density of states (6 atoms, 6×6×6 k-mesh, 12×12×12 k-mesh for the density of states, spin-polarised): 16 s on 4 vCPUs (AMD EPYC).", "Our DFT code, r²SCAN+SOC single point with density of states (6 atoms, 6×6×6 k-mesh, 12×12×12 k-mesh for the density of states): 22 s on 16 vCPUs (AMD EPYC).", "Together these used 45 vCPU-minutes."]}}